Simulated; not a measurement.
{"film": "amorphous In–Ga–Zn oxide (In:Ga:Zn = 10:1:1)", "defect": "one added F", "series": "Added F atoms in amorphous In–Ga–Zn oxide (In:Ga:Zn = 10:1:1), from site to site", "method": "Plane-wave PAW DFT in our DFT code, at the one k-point (¼, ¼, ¼) and at the film's own fixed lattice. r²SCAN found the structures, with the middle of a smooth cutoff at 330 eV in the searches and then at 540 eV. HSE06, DD-PBE0 and HISS are single points at those structures, at 510 eV. DD-PBE0 has 1/ε∞ = 0.25 of exact exchange, by the film's calculated ε∞, and HISS is a double range-separated hybrid. An even number of electrons was relaxed without spin, and then tested for a lower magnetic state in r²SCAN, but not in the hybrids. \"HSE06, relaxed\" is no single point, but has each structure converged again in HSE06. At each charge DFT relaxed starting structures about the site. Where a first round of those gave a form of the wanted sort, with an even number of electrons, a learned potential proposed more. The lowest form of that sort was taken, which needn't be the lowest in the cell. Where hops were searched, it then settled, step by step, into any lower minimum that it reaches with its charge kept, either over less than 0.2 eV or, if that minimum is no hop away, by a way no higher than its lowest hop. The film wasn't annealed about it. Only the ion F⁻ was searched, between the film's atoms or in the place of an O that it pushes out. The first starts lay within about 3.5 Å of the chosen O, and were followed wherever they relaxed to. A formation energy has the Fermi level at the same method's conduction edge, counts F from ½F₂ at rest, and has Kumagai and Oba's correction for a charge's images. The edges are from a 2×2×2 mesh through Γ. Electrons that spread over more than a quarter of the atoms are the band's, and give no value. Atoms' charges and spins, lengths and harmonic wavenumbers are r²SCAN's, the last with all but the defect's own atoms held. A free energy adds the ideal gases, those atoms' modes and an O₂'s spin states, less the chosen O's three modes for each O of the film that those atoms include or replace, and no other change in the film's vibrations or edges. To see whether the glass itself had relaxed, each of r²SCAN's forms was undone and relaxed, which can miss a gain. A form one hop away wasn't, and may include one. It's the end of a hop that was recorded, and others may end lower. In, Ga and Zn count as bonded to O, F or N within 2.65, 2.35 and 2.5 Å, and to Cl within 0.35 more. Two anions are bonded within 2.1 Å, or 2.3 with Cl. A metal's count of O leaves out an added O₂. Its bond to O is broken or made if it passes that length by 0.15 Å on both sides. Coordinates are in Å from the middle of the defect's anions, or from the O that has most of a lone hole, as are a form's distances to the chosen site and to other forms. The film's change leaves out any atom that is added or taken out, with its bonds.", "film's_making": "The film is modelled by 7 cubic, periodic and stoichiometric cells of 177 atoms, with no surface and no hydrogen of their own. A learned potential cooled each from a melt, at 30 K/ps from 1,900 to 700 K, at no pressure. Most compositions were cooled more slowly, but those like this one then tend to crystallise. 1 more of this film's cells was dropped for beginning to crystallise. r²SCAN relaxed the cells to zero pressure, though a cube keeps a shear stress of about 1 GPa, and aged them: it put a vacancy (neutral, and +2) or a proton at each O, or a hydride beside each metal atom, relaxed, undid that and relaxed again, and kept any form that was over 0.04 eV lower with no O–O or metal–metal bond. A wider search can still find lower ones. A sputtered or ALD film isn't made so, and its structure may differ.", "known_errors": "At 30 sites of ten such defects in three compositions, r²SCAN's search was repeated with up to twice the starts and other random shakes. Of their 55 forms, 51 kept their energy within 0.05 eV. The other four differed by 0.3 to 0.5 eV (20 to 35% of r²SCAN's mean gap), two each way, so a search can miss a lower form. In cells four times as large, relaxed again in r²SCAN at the lower cutoff and with no new search, 55 formation energies moved by 0.13 eV, and 39 levels by 0.12 (root mean squares; both about 9% of that gap). Those of charged added O, of two holes and of two trapped electrons moved by up to 0.5. At the same structures, 16 r²SCAN levels differed in VASP by 0.04 eV, and 47 formation energies by 0.08 (root mean squares; 3 and 6% of that gap).", "lab_check": "No energy or level of this defect in an amorphous film was compared with a measurement, so those and their trends with composition are unchecked. In crystals, the enthalpies of making ZnF₂ and GaF₃ from their metals' oxides and F₂, with O₂ given off, were compared with measured ones, at 298 K and with r²SCAN's harmonic modes. HSE06's were 2.5% off (0.05 eV for each F; a root mean square), within our bar of 0.2 eV, r²SCAN's and DD-PBE0's 3%, and HISS's 6%. HSE06's gap of amorphous InGaZnO₄ is 21% under measured ones, and DD-PBE0's and HISS's are 8 to 9% over.", "cell": {"atoms": "In60 Ga6 Zn6 O105", "side_Å": 13.34, "film's_density_g/cm³": 6.57}, "site": "cell 1, site 141, an O that was chosen at random, apart from its cell's others", "cell's_gap_eV": {"r²SCAN": 1.03, "HSE06": 2.08, "DD-PBE0": 2.76, "HISS": 2.98, "HSE06, relaxed": 2.15}, "calculated_static_permittivity_in_the_correction": 14.6, "charges": [{"charge": "−1", "starting_structures": "45", "it_is": "a fluoride ion", "its_anions": [{"atom": "F", "its_metals_(and_how_many_O_each_has)": "Zn at 1.98 Å (4 O), In at 2.22 Å (5 O), In at 2.54 Å (5 O)", "Bader_charge_e": -0.79}], "from_the_chosen_site_Å": 6.52, "film's_change": {"furthest_move": "O by 0.31 Å"}, "atoms_within_3.5_Å_xyz": "F 0.00 0.00 0.00; Zn 0.02 1.66 -1.08; In -1.50 -1.10 1.22; O -0.40 -2.50 0.02; In 1.17 -1.82 -1.33; O -1.97 0.62 -1.71; O 1.83 2.15 -0.50; O 2.66 -1.15 0.03; O -0.79 -0.16 3.06; O -1.15 3.02 -0.41; O 1.76 1.44 2.35; O -2.90 0.64 1.38; In 3.20 0.63 1.07", "its_own_atoms'_wavenumbers_cm⁻¹": [409, 232, 143], "formation_energy_eV": {"r²SCAN": -3.07, "HSE06": -2.98, "DD-PBE0": -3.29, "HISS": -3.61, "HSE06, relaxed": -3.02}, "of_which_the_images'_correction_in_r²SCAN_eV": 0.09, "to_add_for_a_free_energy_eV": {"against": "1 bar of F₂", "100 °C": 0.31, "250 °C": 0.43}}], "note_on_the_runs": "A run of rough relaxations has up to four, with the time of all and the steps of the longest.", "run_times": ["rough r²SCAN relaxations of a search, in our DFT code, 13 runs (177 to 178 atoms): 65 to 2,521 s each on 4 vCPUs (AMD EPYC, Intel Xeon).", "relaxations with a learned potential, and not DFT (178 atoms): 8 s on one shared H100.", "r²SCAN relaxation and single point, in our DFT code (178 atoms): 457 s on 8 vCPUs (AMD EPYC 9755).", "single points in HSE06, DD-PBE0, HISS, with the search for lower states, in our DFT code (178 atoms): 41 s on one H100.", "HSE06 relaxation and single point, in our DFT code (178 atoms): 25 s on one H100.", "r²SCAN force constants by finite differences, in our DFT code, 2 runs (177 to 178 atoms): 310 to 408 s each on 8 vCPUs (AMD EPYC, AMD EPYC 9755).", "the molecule F₂ in each method, with its modes, in our DFT code (2 atoms): 194 s on 8 vCPUs (AMD EPYC 9755).", "rough r²SCAN relaxations of a search, in our DFT code (177 atoms): 66 s on 8 vCPUs (AMD EPYC).", "r²SCAN relaxation and single point, in our DFT code (177 atoms): 14 s on one H200.", "single points in HSE06, DD-PBE0, HISS, with the search for lower states, in our DFT code (177 atoms): 46 s on one H200.", "HSE06 relaxation and single point, in our DFT code (177 atoms): 21 s on one H200.", "single points in r²SCAN, HSE06, DD-PBE0, HISS, with the search for lower states, in our DFT code (177 atoms): 138 s on one H200.", "single points in HSE06, with the search for lower states, in our DFT code (177 atoms): 45 s on one H200."]}